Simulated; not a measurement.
{"material": "amorphous Al₅₁Sr₄₉ oxide", "family": "amorphous high-κ oxides", "design": {"base": "Al", "second": "Sr", "second_percent": 49, "third": null, "third_percent": 0, "fourth": null, "fourth_percent": 0, "nitrogen": 0}, "nominal_atomic_percent": {"Al": 22.62, "O": 55.65, "Sr": 21.73}, "method": "One cell of this glass, which learned potentials quenched from the melt and DFT then relaxed. One cell's values scatter about the glass's. Springs kept the hot anions from pairing. So fast a quench leaves more disorder than a real glass has, and the composition may really crystallise or unmix. VASP then calculated the cells in r²SCAN+rVV10 at one k-point, without spin. A cell counts as relaxed if no force is over 0.15 eV/Å. A learned potential proposes how the ions follow a strain or a field, and directions in which it slides are pinned. That can leave one cell's modulus a fifth too high. The moduli are Voigt's averages, an upper bound. Neighbours are counted within 1.32 times the cation's usual distance to its three nearest anions, and their means are over the cations. The mean bond length averages each kind of bond's median. The formation energy is from the elements' crystals and molecules, whose runs had their own cutoff and k-meshes, with no correction. The electrons' responses are plain r²SCAN's. The spectrum is of independent electrons on a finer mesh, with the empty bands raised by HSE06's shift. Tauc's line is fitted where α is 30,000 to 200,000 per cm, and no gap is given where it ends well below the cells' lowest transitions. The index is at 633 nm, from ε∞ in a finite field, with that spectrum's dispersion.", "check_against_measurements": {"summary": "Against measurements on dense films and bulk glasses of oxides and oxynitrides, this method's mean error, and its root-mean-square error in a change, were: density 1% low and 5% (45 cases); Young's modulus 18% low and 21% (29 cases); index 1% high and 3% (34 cases); dielectric constant κ 3% low and 37% (76 cases); Tauc gap 13% low and 23% (31 cases, and 1 with no value). Over amorphous materials of all sorts, they were 1% high and 2% for 50 bond lengths, and 1% high and 13% for 53 coordination numbers. No formation energy or thermal conductivity was compared.", "properties": {"density": {"bar": "met", "least_change_taken_as_resolved": "12%"}, "Young's modulus": {"bar": "missed, with an error in a change of 21% (23% among films), against a bar of 11% and 64% for predicting no change", "least_change_taken_as_resolved": "26%"}, "refractive index": {"bar": "missed, with an error in a change of 4.1% among films, against a bar of 3.5% and 19% for predicting no change", "least_change_taken_as_resolved": "7%"}, "dielectric constant κ": {"bar": "missed, with an error in a change of 37% (45% among films), against a bar of 15% and 90% for predicting no change", "least_change_taken_as_resolved": "57%"}, "Tauc gap": {"bar": "missed, with an error in a change of 23%, against a bar of 9% and 39% for predicting no change", "least_change_taken_as_resolved": "26%"}, "mean bond length": {"bar": "missed, with an error in a change of 2.7% among films, against a bar of 2% and 22% for predicting no change", "least_change_taken_as_resolved": "4%"}, "mean coordination number": {"bar": "missed, with an error in a change of 13% (15% among films), against a bar of 10% and 69% for predicting no change", "least_change_taken_as_resolved": "17%"}}}, "atoms_in_the_cell": {"Al": 22, "O": 54, "Sr": 21}, "density_g_per_cm3": 3.722, "youngs_modulus_gpa": 78.767, "mean_coordination": 5.116, "mean_bond_length_angstrom": 2.246, "formation_energy_ev_per_atom": -3.247, "static_dielectric_constant": 10.216, "refractive_index": 1.692, "tauc_gap_ev": 4.988, "bulk_modulus_gpa": 61.045, "shear_modulus_gpa": 30.65, "electronic_dielectric_constant": 2.806, "hse06_gap_between_levels_at_gamma_ev": 4.523, "failures": [], "structure_from_the_learned_potential": {"cubic_cell_side_angstrom": 11.409, "positions_angstrom": {"Al": [[2.15, 0.806, 0.96], [7.066, 10.692, 8.434], [1.606, 9.199, 10.917], [2.948, 5.907, 6.592], [6.642, 9.398, 11.126], [3.562, 7.307, 3.864], [7.286, 3.626, 1.72], [4.192, 7.442, 0.857], [6.814, 1.838, 4.026], [3.314, 1.268, 3.913], [8.024, 0.711, 1.35], [11.082, 7.136, 9.759], [5.667, 4.95, 10.89], [1.706, 8.509, 7.754], [11.01, 1.716, 8.208], [1.079, 11.138, 6.071], [4.574, 3.508, 8.2], [9.137, 2.991, 5.84], [7.749, 6.812, 9.671], [8.576, 7.809, 4.234], [9.866, 4.742, 3.106], [1.531, 3.447, 2.317]], "O": [[5.387, 8.716, 0.725], [2.255, 9.327, 9.246], [7.714, 8.545, 2.932], [7.323, 2.208, 0.709], [3.148, 1.576, 11.178], [9.454, 6.665, 9.23], [0.813, 2.908, 8.697], [9.68, 8.75, 5.216], [9.627, 3.462, 4.248], [11.398, 8.472, 10.859], [5.079, 1.389, 4.168], [0.261, 7.543, 8.094], [3.117, 7.506, 7.339], [5.993, 4.636, 1.163], [11.389, 11.224, 4.726], [7.408, 7.192, 5.387], [8.759, 10.219, 8.46], [7.79, 8.104, 10.898], [8.84, 4.437, 1.678], [7.201, 10.842, 0.514], [7.65, 0.638, 3.067], [0.069, 4.402, 2.504], [1.45, 9.429, 6.28], [8.821, 4.339, 6.897], [2.516, 4.481, 1.344], [2.563, 0.558, 5.377], [6.734, 3.474, 3.4], [2.988, 0.309, 2.462], [0.567, 0.313, 7.653], [4.372, 6.733, 2.422], [9.719, 0.782, 1.08], [2.503, 2.857, 3.717], [6.674, 7.265, 8.359], [6.738, 0.984, 8.712], [4.18, 8.916, 4.206], [6.612, 10.314, 6.755], [2.632, 8.141, 0.45], [5.918, 9.974, 9.63], [1.394, 10.843, 0.1], [9.6, 6.421, 3.568], [3.412, 4.742, 7.815], [0.408, 5.641, 10.359], [7.298, 5.275, 10.351], [4.515, 6.27, 10.959], [1.324, 5.345, 6.194], [0.921, 2.0, 1.493], [5.058, 3.634, 9.913], [7.755, 1.862, 5.533], [3.69, 2.002, 8.005], [1.835, 7.452, 3.512], [4.009, 6.074, 5.124], [10.401, 2.091, 6.604], [5.936, 3.472, 7.179], [9.877, 1.67, 9.518]], "Sr": [[2.453, 4.041, 10.33], [7.731, 3.151, 8.805], [2.387, 0.455, 9.207], [9.935, 10.679, 10.524], [7.573, 6.749, 1.473], [5.919, 10.019, 2.85], [1.924, 2.911, 6.424], [11.026, 4.947, 7.93], [10.364, 2.945, 0.098], [5.442, 1.059, 6.639], [4.499, 7.959, 9.292], [1.957, 9.849, 3.637], [1.003, 6.449, 1.334], [8.785, 8.067, 7.321], [6.816, 4.96, 5.632], [5.469, 8.295, 6.182], [0.179, 7.246, 5.174], [4.373, 4.401, 2.933], [10.587, 1.38, 3.236], [9.143, 11.061, 5.996], [5.499, 1.215, 10.728]]}}, "structure_relaxed_by_dft": {"cubic_cell_side_angstrom": 11.373, "positions_angstrom": {"Al": [[2.149, 0.795, 0.974], [7.071, 10.64, 8.394], [1.584, 9.164, 10.893], [2.94, 5.888, 6.587], [6.613, 9.367, 11.08], [3.542, 7.287, 3.86], [7.25, 3.616, 1.715], [4.16, 7.403, 0.859], [6.844, 1.83, 4.041], [3.336, 1.236, 3.92], [7.997, 0.724, 1.317], [11.028, 7.08, 9.74], [5.634, 4.925, 10.871], [1.681, 8.48, 7.731], [10.997, 1.734, 8.179], [1.073, 11.094, 6.04], [4.554, 3.486, 8.181], [9.153, 3.031, 5.839], [7.714, 6.773, 9.633], [8.557, 7.826, 4.18], [9.822, 4.748, 3.068], [1.54, 3.429, 2.338]], "O": [[5.348, 8.679, 0.695], [2.219, 9.309, 9.222], [7.69, 8.577, 2.89], [7.246, 2.201, 0.704], [3.14, 1.563, 11.152], [9.414, 6.616, 9.193], [0.88, 2.818, 8.779], [9.664, 8.728, 5.19], [9.557, 3.504, 4.232], [11.347, 8.422, 10.837], [5.108, 1.341, 4.169], [0.266, 7.478, 8.084], [3.1, 7.493, 7.316], [5.963, 4.647, 1.184], [11.352, 11.234, 4.693], [7.392, 7.185, 5.325], [8.759, 10.159, 8.433], [7.754, 8.07, 10.851], [8.812, 4.413, 1.646], [7.141, 10.816, 0.516], [7.686, 0.662, 3.05], [0.065, 4.369, 2.513], [1.407, 9.381, 6.248], [8.773, 4.359, 6.904], [2.517, 4.479, 1.375], [2.573, 0.535, 5.383], [6.723, 3.459, 3.407], [3.008, 0.291, 2.46], [0.479, 0.274, 7.617], [4.367, 6.719, 2.429], [9.687, 0.818, 1.007], [2.521, 2.827, 3.73], [6.641, 7.216, 8.309], [6.742, 0.965, 8.673], [4.132, 8.908, 4.185], [6.642, 10.267, 6.704], [2.6, 8.112, 0.474], [5.906, 9.931, 9.572], [1.372, 10.801, 0.128], [9.566, 6.44, 3.483], [3.4, 4.729, 7.815], [0.357, 5.573, 10.371], [7.26, 5.25, 10.329], [4.463, 6.23, 10.922], [1.323, 5.312, 6.186], [0.934, 1.994, 1.499], [5.047, 3.601, 9.889], [7.815, 1.843, 5.543], [3.681, 1.976, 7.983], [1.816, 7.404, 3.501], [3.995, 6.061, 5.121], [10.558, 2.319, 6.578], [5.9, 3.438, 7.134], [9.795, 1.737, 9.423]], "Sr": [[2.468, 4.012, 10.34], [7.689, 3.149, 8.8], [2.331, 0.485, 9.183], [9.943, 10.664, 10.465], [7.545, 6.739, 1.469], [5.862, 10.026, 2.815], [1.92, 2.903, 6.392], [11.0, 4.866, 7.928], [10.392, 3.001, 0.044], [5.426, 1.038, 6.629], [4.477, 7.937, 9.267], [1.895, 9.805, 3.567], [0.97, 6.422, 1.351], [8.758, 8.006, 7.281], [6.788, 4.964, 5.636], [5.455, 8.275, 6.143], [0.167, 7.184, 5.157], [4.368, 4.4, 2.968], [10.508, 1.414, 3.19], [9.143, 10.995, 5.984], [5.47, 1.172, 10.683]]}}, "run_times": ["melt and quench on the learned potential PET-MAD-S 1.6 (with VASP's single points, to correct its pressure), 6 runs (97 to 99 atoms): 6,889 to 11,015 s each on 4 vCPUs (AMD EPYC).", "r²SCAN+rVV10 relaxation in VASP, 6 runs (97 to 99 atoms): 334 to 1,056 s each on 16 vCPUs (AMD EPYC, Intel Xeon).", "r²SCAN response to a field in VASP, 4 runs (97 to 99 atoms): 760 to 1,653 s each on 16 vCPUs (AMD EPYC, Intel Xeon).", "r²SCAN+rVV10 force constants in VASP, 4 runs (97 to 99 atoms): 484 to 660 s each on 16 vCPUs (AMD EPYC).", "r²SCAN+rVV10 elastic constants in VASP, 6 runs (97 to 99 atoms): 987 to 1,463 s each on 16 vCPUs (AMD EPYC, Intel Xeon).", "HSE06 levels in VASP, 4 runs (97 to 99 atoms): 202 to 339 s each on 16 vCPUs (AMD EPYC, Intel Xeon).", "r²SCAN optical spectrum in VASP, 4 runs (97 to 99 atoms): 599 to 920 s each on 16 vCPUs (AMD EPYC)."]}